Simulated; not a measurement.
{"formula": "C6H10BaNiO11", "space_group": "Cc", "property": "band gap", "method": {"name": "HSE06, without phonons or spin–orbit coupling", "program": "dft", "known_error": "In our tests on 44 magnetic insulators of 3d metals, HSE06 missed the measured gap, mostly an edge of absorption, by 0.7 eV on average, and was usually too wide."}, "notes": ["The least direct gap is taken within one spin.", "Excitations within a partly filled d shell can absorb light far below this gap.", "Coordinates of k are in the reciprocal axes of the conventional cell.", "The remaining notes are on the crystal's structure and ground state.", "r²SCAN+U+rVV10 can choose the wrong magnetic order, or give one to a crystal that really has none."], "caution": "The crystal's structure or ground state is in some doubt; see the notes after the results.", "structure": {"cell": {"a": 11.979, "b": 13.852, "c": 7.086, "beta": 90.87}, "sites": [["Ba", "4a", 0.0009, 0.0872, 0.0023], ["Ni", "4a", 0.2395, 0.2536, 0.1347], ["H", "4a", 0.048, 0.3238, 0.211], ["H", "4a", 0.0678, 0.1557, 0.6008], ["H", "4a", 0.1187, 0.4316, 0.9056], ["H", "4a", 0.1226, 0.325, 0.392], ["H", "4a", 0.1584, 0.4442, 0.6654], ["H", "4a", 0.296, 0.1011, 0.9543], ["H", "4a", 0.3685, 0.0587, 0.5537], ["H", "4a", 0.3705, 0.1835, 0.8757], ["H", "4a", 0.4057, 0.0885, 0.3197], ["H", "4a", 0.445, 0.3803, 0.0756], ["C", "4a", 0.1385, 0.2972, 0.7628], ["C", "4a", 0.1705, 0.4021, 0.7935], ["C", "4a", 0.2326, 0.0744, 0.3555], ["C", "4a", 0.2907, 0.4109, 0.8629], ["C", "4a", 0.3472, 0.1045, 0.4334], ["C", "4a", 0.3657, 0.2097, 0.4832], ["O", "4a", 0.0201, 0.0985, 0.6201], ["O", "4a", 0.1201, 0.2686, 0.5981], ["O", "4a", 0.1219, 0.3434, 0.2568], ["O", "4a", 0.1324, 0.2419, 0.9058], ["O", "4a", 0.1745, 0.1334, 0.2585], ["O", "4a", 0.2027, 0.0103, 0.8886], ["O", "4a", 0.32, 0.3595, 0.0027], ["O", "4a", 0.3446, 0.1553, 0.9936], ["O", "4a", 0.3413, 0.2742, 0.3631], ["O", "4a", 0.3554, 0.4679, 0.7822], ["O", "4a", 0.4112, 0.2303, 0.6401]], "relaxed_in": "r²SCAN+U+rVV10 (U = 2.4 eV on Ni)", "starting_structure": "a measured one from the Crystallography Open Database"}, "values": {"band_gap_eV": 5.83, "gap_type": "between opposite spins", "valence_top_at": "zone-boundary point k = (0, 0, 0.5)", "conduction_bottom_at": "zone-boundary point k = (0, 1, 0)", "least_direct_gap_eV": 5.88, "least_direct_gap_at": "zone-boundary point k = (0, 1, 0)", "sizes_of_the_largest_moments_within_atomic_spheres_μB": {"Ni": 1.73}}, "ground_state": {"method": "r²SCAN+U+rVV10", "program": "dft", "energy_above_hull_meV_per_atom": 70, "band_gap_eV": 4.55, "magnetic_order": "ferromagnetic", "kind_of_order_is_decided_in_this_method": false}, "notes_on_the_results": {"notes": ["The valence top is in the majority spin, and the conduction bottom in the other.", "The remaining notes are on the crystal's structure and ground state.", "The magnetic order is undecided, since the lowest states are too close to rank with confidence."]}, "run_times": {"this_property": ["HSE06 single point with band energies (58 atoms, 8 k-points, bands at 3 k-points, spin-polarised): 3.0 min on 16 vCPUs (AMD EPYC)."]}}